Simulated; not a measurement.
{"formula": "Nb5Ga", "space_group": "Cmmm", "property": "surface energy and work function", "of": {"face": "(0 0 1)", "terminations": ["3 Nb, with Nb2Ga at 1.72 Å beneath it as cut", "Nb2Ga, with 3 Nb at 1.72 Å beneath it as cut"]}, "method": {"name": "r²SCAN on a slab", "program": "dft", "known_error": "In our r²SCAN tests, work functions were 0.2 eV too low on average and up to 0.7 (37 faces of 16 crystals), and five elements' mean surface energies within 21% of measurement; compounds' are untested."}, "notes": ["The surface stress is rough: in our test on one face of a metal, it went from 0.8 to 1.9 N/m with the mesh and the thickness.", "The cut breaks 42.7 Nb–Nb (2.78 to 3.45 Å) and 13.1 Nb–Ga (2.82 to 2.87 Å) bonds per nm², for the two new faces together.", "The slab's two sides differ, so its energy and stress are their means, and any pair of numbers is in the order of the terminations.", "The slab is bare and stoichiometric. A learned potential (PET-OMat) chose its cut and starting positions, from which r²SCAN relaxed it, with its middle held. A reconstruction may have been missed, and no other thickness was tried."], "structure": {"cell": {"a": 4.469, "b": 13.619, "c": 3.446}, "sites": [["Nb", "2a", 0, 0, 0], ["Nb", "4i", 0, 0.3315, 0], ["Nb", "4j", 0, 0.1601, 0.5], ["Ga", "2c", 0.5, 0, 0.5]], "relaxed_in": "r²SCAN", "starting_structure": "a calculated one from the Alexandria database", "slab": {"atoms": 30, "thickness_A": 17.2, "surface_cell": {"a": 4.47, "b": 7.17, "gamma": 71.8}}}, "values": {"mean_surface_energy_J_per_m2": 2.42, "work_function_eV": [4.14, 3.52], "mean_tensile_surface_stress_averaged_over_directions_N_per_m": 2.8, "outer_atoms_move_out_from_slab_middle_A": [{"Nb": -0.08}, {"Nb": -0.13, "Ga": -0.05}]}, "ground_state": {"method": "r²SCAN", "program": "dft", "energy_above_hull_meV_per_atom": 38, "magnetic_order": "none"}, "run_times": {"this_property": ["The learned potential PET-OMat, first guess at the structure, which DFT may not use (6 atoms): 8 s on 4 vCPUs (Intel Xeon).", "The learned potential PET-OMat, screening and relaxations of candidate slabs, 3 runs (at most 112 atoms): from 53 s (1 face) to 3.6 min (13 faces) on 16 vCPUs (AMD EPYC), summing to 5.9 min.", "r²SCAN relaxation in a fixed cell (12 atoms, 99 k-points, cell with vacuum, 5 steps): 48 s on 4 vCPUs (Intel Xeon 6975P-C).", "r²SCAN relaxation in a fixed cell, 3 runs (cell with vacuum, 6 steps): from 41 s (48 atoms, 33 k-points) to 3.2 min (30 atoms, 81 k-points) on 16 vCPUs, summing to 5.0 min.", "r²SCAN single point, 4 runs: from 23 s (6 atoms, 2,080 k-points) to 8.6 min (48 atoms, 64 k-points, cell with vacuum) on 4 vCPUs, summing to 11 min.", "r²SCAN single point, 4 runs: from 8 s (6 atoms, 2,048 k-points) to 2.6 min (30 atoms, 104 k-points, cell with vacuum) on 16 vCPUs, summing to 4.5 min.", "Together these used 4.9 vCPU-hours.", "These runs were for 4 cuts of its faces together."]}}